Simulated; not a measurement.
{"material": "amorphous SiO₂/largely crystalline HfO₂ with an oxide layer of 50% Ho and 50% Tl", "family": "dipole layers between amorphous silica and largely crystalline hafnia", "design": {"dopant": "Ho", "codopant": "Tl", "share": 50}, "added_cations_1e14_per_cm2": {"Ho": 3.63, "Tl": 3.63}, "method": "Learned potentials made this structure. NEP89 quenched the two films, and PET-MAD relaxed them, and then, with every mass set to 25 u, melted the middle of the stack at 5000 K, held it at 3200 K for 4.5 ps, cooled it to 1400 K in 9 ps and then to 100 K, and relaxed it. r²SCAN in our DFT code at 500 eV (PAW, Γ point, dipole correction) then relaxed it for up to 12 steps, towards 0.12 eV/Å. Atoms tagged 0 stayed where the potentials put them, and those tagged 2 moved as one body. The undoped stacks' and crystalline oxides' values were calculated beforehand in our DFT code, with the same PAW files. A threshold shift is the vacuum step of a blank, which is the same stack with a layer of HfO₂, less this stack's. The learned potential is poor for open 4f shells, so it melted Y in place of Ho, and only the DFT relaxation tells the two apart. There Ho is trivalent, with its 4f electrons held in the core, so their levels are left out of the gap.", "check_against_measurements": "This method missed its check: for six elements, differences between mean shifts were 0.32 V off, where 0.25 was allowed and predicting no change gives 0.44. That supports a large change's direction, and not its size. The other quantities are unchecked. No measured shift was compared for Ho. No measured shift was compared for Tl.", "limits": "There is no silicon channel, gate metal or fixed charge, and the layer was put at the interface by hand. The potentials have no explicit long-range electrostatics. PET-MAD's energies favour large dipoles more than r²SCAN's do, so it probably exaggerates differences between layers. The slab's free faces can set its gap. The melt's height is fixed by an assumed volume for each oxide, which the added thickness mostly repeats.", "note": "This is one small glass. Its step scatters from glass to glass by 0.6 to 1.2 V, depending on the layer, so only the mean of many is a prediction. A state's shares are as our DFT code divides it among the atoms, and another division would give other shares.", "caution": "Some of these results are doubtful; see the notes after them.", "zero_of_the_shifts": "The blank only adds HfO₂ to HfO₂, which should shift nothing, yet its vacuum step lies 0.26 ± 0.05 V from that of the stack with no layer, for an unknown cause. So the zero of these shifts is unsure by about that much, and those from the blank were mostly more negative than the measured ones.", "threshold_shift_of_all_cells_V": {"mean": -0.807, "standard_error": 0.076, "cells": 126, "mean_from_the_stack_with_no_layer": -0.536}, "r2SCAN": {"vacuum_step_hafnia_less_silica_eV": -1.458, "slab_gap_eV": 3.115, "highest_filled_state_shares": {"O": 0.69, "Si": 0.01, "Hf": 0.02, "Tl": 0.27, "Ho": 0.01}, "lowest_empty_state_shares": {"O": 0.3, "Si": 0.01, "Hf": 0.04, "Tl": 0.64, "Ho": 0.01}, "threshold_shift_V": -0.168, "largest_force_left_eV_per_angstrom": 0.927, "dopants": {"Ho": {"effective_coordination_number": 5.45, "oxygen_bond_angstrom": 2.246, "share_of_its_oxygens_on_Si": 0.5, "share_of_its_oxygens_on_Hf": 0.55}, "Tl": {"effective_coordination_number": 3.95, "oxygen_bond_angstrom": 2.703, "share_of_its_oxygens_on_Si": 0.44, "share_of_its_oxygens_on_Hf": 0.62}}, "Si_O_Si_bridges": 43, "oxygens_on_one_Si": 10, "O_O_bonds": 0}, "structure_from_the_learned_potentials": {"cell_angstrom": [10.5, 10.5, 29.0], "elements": "O Si O O O O O O O O O O O Si Si Si O O Si Si O O O O Si Si O Si Si O Si O Si O O O O Si O Si Si O O O Si O O O O O Si O O O O O O O Si O Si O Si O O Si Si Si Si O O O O Hf O O O Hf O O O Hf O O Hf O O Hf Hf O O Hf O O O O Hf O O O O Hf Hf O Hf O Hf Hf O Hf O O O Hf O O Hf O O Hf O O O Hf Hf O Hf O O O O Hf Hf O O Hf O O O O O Hf O O Tl O O O Ho Ho Ho Tl O O O Tl Tl Ho O O", "tags": "1001100011101111001100100000111001101100011111010110100111100001110011001211212221112211222111111221212222212112122211212211211122122112211122211111111111111111", "positions_angstrom": [[7.151, 9.255, 11.942], [8.002, 7.991, 6.015], [7.133, 3.147, 7.386], [8.095, 6.392, 9.25], [0.085, 3.676, 10.098], [8.863, 3.274, 5.478], [6.727, 7.056, 5.628], [1.797, 2.548, 8.465], [9.566, 7.9, 12.258], [2.529, 3.511, 12.473], [0.984, 6.624, 10.526], [3.029, 1.208, 6.551], [9.55, 10.391, 12.02], [5.74, 10.166, 11.86], [7.554, 5.098, 11.901], [2.554, 9.366, 16.146], [7.755, 9.486, 5.353], [6.931, 1.698, 5.129], [3.822, 4.423, 12.161], [2.914, 9.739, 13.333], [6.109, 5.636, 7.761], [7.339, 0.576, 7.489], [7.602, 3.449, 11.888], [2.779, 5.827, 8.366], [5.842, 5.8, 6.174], [6.678, 1.872, 8.256], [9.803, 2.257, 7.934], [6.895, 0.259, 5.93], [4.492, 8.78, 9.374], [0.76, 5.94, 12.983], [10.406, 6.599, 11.787], [10.271, 7.116, 8.146], [10.006, 3.238, 6.615], [0.15, 1.916, 12.944], [4.985, 3.408, 11.52], [5.298, 10.439, 5.933], [6.448, 5.526, 10.711], [6.356, 2.579, 11.305], [10.113, 4.796, 7.061], [2.876, 5.554, 6.767], [8.895, 7.682, 8.804], [6.861, 2.139, 9.821], [4.277, 5.079, 13.594], [1.842, 10.484, 12.34], [8.75, 9.108, 11.527], [7.102, 5.519, 13.368], [8.03, 8.326, 7.599], [3.376, 5.511, 10.968], [1.516, 6.285, 6.182], [4.519, 9.936, 12.93], [0.444, 0.732, 11.892], [4.183, 9.732, 8.098], [6.237, 1.18, 12.125], [0.881, 2.665, 5.966], [4.234, 6.1, 6.043], [8.975, 8.808, 9.953], [2.568, 8.202, 13.49], [3.168, 7.962, 9.852], [2.549, 6.438, 9.911], [3.01, 3.944, 6.573], [10.464, 6.344, 6.722], [6.355, 4.455, 5.358], [4.367, 0.51, 7.136], [9.164, 5.489, 11.604], [0.514, 1.136, 10.3], [6.488, 6.256, 9.229], [2.219, 2.569, 6.885], [7.271, 3.165, 5.773], [0.37, 2.391, 9.222], [5.664, 7.653, 9.263], [9.401, 7.14, 5.716], [5.075, 1.674, 8.039], [0.525, 10.042, 19.653], [9.194, 10.071, 23.443], [7.709, 3.703, 16.265], [3.917, 9.926, 19.85], [5.694, 8.607, 22.05], [9.232, 5.863, 19.799], [2.194, 0.83, 21.863], [2.195, 3.356, 22.052], [7.445, 0.864, 23.819], [7.384, 8.524, 18.626], [10.404, 5.865, 15.6], [8.939, 7.034, 18.032], [7.443, 7.489, 22.34], [3.942, 6.115, 23.811], [2.153, 2.031, 18.219], [3.946, 3.319, 18.303], [2.194, 10.072, 23.445], [3.945, 8.923, 23.871], [9.192, 0.825, 21.86], [5.682, 0.617, 19.727], [7.454, 1.972, 20.129], [7.413, 9.943, 20.061], [2.107, 4.499, 18.12], [7.513, 7.228, 20.219], [7.433, 3.246, 18.435], [3.944, 0.865, 23.815], [2.194, 8.605, 22.052], [8.958, 9.698, 18.067], [5.695, 6.081, 21.858], [2.207, 5.884, 19.721], [3.944, 2.24, 22.344], [9.194, 3.35, 22.055], [5.694, 4.824, 23.44], [7.441, 3.675, 23.87], [3.943, 7.491, 22.341], [0.509, 3.268, 18.683], [7.443, 8.923, 23.866], [4.032, 8.407, 18.441], [3.979, 1.984, 20.111], [0.445, 3.672, 23.87], [5.751, 4.482, 18.108], [5.695, 10.074, 23.443], [9.196, 8.602, 22.052], [0.441, 6.113, 23.82], [9.195, 0.562, 19.668], [3.965, 7.209, 20.209], [9.198, 6.074, 21.859], [2.248, 0.627, 19.672], [2.188, 6.079, 21.861], [3.945, 3.674, 23.869], [7.487, 4.685, 19.906], [8.737, 5.579, 16.491], [0.444, 7.485, 22.345], [3.799, 8.326, 16.271], [5.692, 5.794, 19.737], [2.29, 7.279, 18.285], [0.445, 8.922, 23.871], [7.444, 6.116, 23.811], [4.229, 3.345, 16.246], [2.194, 4.823, 23.443], [7.443, 2.237, 22.345], [0.344, 7.209, 20.118], [5.756, 1.944, 18.168], [0.444, 2.237, 22.344], [5.694, 3.357, 22.049], [2.808, 10.428, 14.889], [3.94, 4.712, 19.85], [0.465, 1.978, 20.232], [5.697, 0.831, 21.863], [9.194, 4.822, 23.443], [0.442, 0.862, 23.815], [9.276, 1.998, 18.206], [5.609, 0.654, 15.968], [5.065, 9.867, 10.44], [7.011, 6.344, 15.95], [2.5, 9.96, 17.683], [5.835, 4.645, 15.261], [0.452, 3.837, 12.126], [1.732, 6.732, 14.789], [6.2, 7.77, 14.218], [5.772, 9.736, 18.086], [5.717, 7.232, 18.325], [0.459, 4.684, 20.096], [2.223, 2.877, 15.106], [9.175, 1.571, 15.338], [0.364, 8.448, 18.158], [9.338, 4.498, 18.154], [1.138, 8.575, 15.96]]}, "structure_after_r2SCAN": {"cell_angstrom": [10.5, 10.5, 29.0], "elements": "O Si O O O O O O O O O O O Si Si Si O O Si Si O O O O Si Si O Si Si O Si O Si O O O O Si O Si Si O O O Si O O O O O Si O O O O O O O Si O Si O Si O O Si Si Si Si O O O O Hf O O O Hf O O O Hf O O Hf O O Hf Hf O O Hf O O O O Hf O O O O Hf Hf O Hf O Hf Hf O Hf O O O Hf O O Hf O O Hf O O O Hf Hf O Hf O O O O Hf Hf O O Hf O O O O O Hf O O Tl O O O Ho Ho Ho Tl O O O Tl Tl Ho O O", "tags": "1001100011101111001100100000111001101100011111010110100111100001110011001211212221112211222111111221212222212112122211212211211122122112211122211111111111111111", "positions_angstrom": [[7.274, 9.186, 11.791], [8.002, 7.991, 6.015], [7.133, 3.147, 7.386], [8.054, 6.48, 9.375], [0.042, 3.37, 10.333], [8.863, 3.274, 5.478], [6.727, 7.056, 5.628], [1.797, 2.548, 8.465], [9.482, 7.674, 12.044], [2.422, 3.506, 12.448], [0.947, 6.554, 10.339], [3.029, 1.208, 6.551], [9.765, 10.18, 12.007], [5.847, 10.013, 11.746], [7.49, 4.994, 11.811], [3.094, 8.55, 15.693], [7.755, 9.486, 5.353], [6.931, 1.698, 5.129], [3.787, 4.283, 12.038], [3.1, 9.255, 13.006], [6.109, 5.636, 7.761], [7.339, 0.576, 7.489], [7.46, 3.346, 12.0], [2.779, 5.827, 8.366], [5.842, 5.8, 6.174], [6.678, 1.872, 8.256], [9.803, 2.257, 7.934], [6.895, 0.259, 5.93], [4.473, 8.751, 9.348], [0.75, 5.819, 12.71], [10.356, 6.403, 11.554], [10.271, 7.116, 8.146], [10.006, 3.238, 6.615], [0.482, 1.591, 12.875], [4.868, 3.207, 11.391], [5.298, 10.439, 5.933], [6.412, 5.32, 10.586], [6.295, 2.457, 11.271], [10.113, 4.796, 7.061], [2.876, 5.554, 6.767], [8.895, 7.682, 8.804], [6.915, 2.098, 9.815], [4.271, 4.904, 13.483], [2.047, 10.118, 12.092], [8.858, 9.02, 11.408], [6.99, 5.517, 13.22], [8.03, 8.326, 7.599], [3.376, 5.431, 10.901], [1.516, 6.285, 6.182], [4.725, 9.587, 12.805], [0.684, 0.48, 11.731], [4.183, 9.732, 8.098], [6.233, 1.046, 12.075], [0.881, 2.665, 5.966], [4.234, 6.1, 6.043], [9.093, 8.897, 9.829], [2.913, 7.682, 12.943], [3.155, 7.945, 9.855], [2.543, 6.407, 9.89], [3.01, 3.944, 6.573], [10.464, 6.344, 6.722], [6.355, 4.455, 5.358], [4.367, 0.51, 7.136], [9.108, 5.269, 11.509], [0.63, 0.883, 10.143], [6.46, 6.22, 9.228], [2.219, 2.569, 6.885], [7.271, 3.165, 5.773], [0.389, 2.272, 9.243], [5.622, 7.598, 9.274], [9.401, 7.14, 5.716], [5.075, 1.674, 8.039], [1.238, 9.24, 19.205], [9.972, 9.26, 22.827], [8.276, 3.137, 15.679], [4.677, 9.136, 19.255], [6.472, 7.797, 21.434], [10.02, 5.022, 19.199], [2.972, 0.02, 21.247], [2.972, 2.545, 21.436], [8.222, 0.054, 23.203], [8.16, 7.695, 17.958], [11.117, 4.416, 14.711], [9.91, 6.171, 17.463], [8.221, 6.678, 21.724], [4.72, 5.305, 23.195], [2.935, 1.198, 17.622], [4.678, 2.512, 17.759], [2.972, 9.262, 22.829], [4.723, 8.113, 23.255], [9.97, 0.014, 21.244], [6.458, -0.202, 19.099], [8.219, 1.16, 19.509], [8.19, 9.114, 19.425], [2.874, 3.675, 17.536], [8.276, 6.42, 19.557], [8.17, 2.467, 17.837], [4.722, 0.054, 23.199], [2.972, 7.795, 21.436], [9.759, 8.861, 17.467], [6.472, 5.271, 21.242], [2.98, 5.055, 19.128], [4.722, 1.43, 21.728], [9.972, 2.54, 21.439], [6.472, 4.014, 22.824], [8.219, 2.864, 23.254], [4.72, 6.681, 21.726], [1.273, 2.432, 18.051], [8.221, 8.112, 23.251], [4.785, 7.636, 17.851], [4.735, 1.17, 19.511], [1.223, 2.861, 23.254], [6.467, 3.766, 17.467], [6.473, 9.263, 22.827], [9.973, 7.791, 21.436], [1.219, 5.302, 23.204], [9.934, -0.258, 19.066], [4.758, 6.412, 19.609], [9.975, 5.264, 21.243], [2.987, -0.192, 19.092], [2.966, 5.269, 21.245], [4.722, 2.864, 23.254], [8.231, 3.882, 19.275], [9.582, 4.717, 15.911], [1.221, 6.675, 21.729], [4.499, 7.715, 15.693], [6.44, 5.027, 19.128], [3.086, 6.43, 17.709], [1.222, 8.111, 23.255], [8.221, 5.305, 23.195], [4.95, 2.63, 15.683], [2.971, 4.013, 22.827], [8.221, 1.427, 21.729], [1.152, 6.373, 19.57], [6.5, 1.193, 17.585], [1.222, 1.426, 21.728], [6.472, 2.546, 21.433], [2.957, 9.776, 14.594], [4.717, 3.897, 19.279], [1.225, 1.188, 19.605], [6.474, 0.02, 21.247], [9.972, 4.012, 22.828], [1.22, 0.052, 23.199], [10.002, 1.171, 17.572], [6.165, 0.575, 15.132], [5.129, 9.86, 10.336], [8.016, 5.878, 15.622], [3.029, 9.072, 17.257], [6.38, 4.372, 15.191], [0.301, 3.653, 12.408], [2.346, 5.98, 14.077], [7.099, 7.75, 14.366], [6.544, 8.916, 17.516], [6.422, 6.417, 17.672], [1.225, 3.858, 19.462], [2.607, 2.26, 14.767], [9.887, 0.315, 14.986], [1.159, 7.642, 17.738], [10.085, 3.636, 17.566], [1.776, 7.585, 15.551]]}, "notes_on_the_results": {"known_limit": "Where our DFT code holds a lanthanide's 4f shell in the core, it uses pslibrary's PAW files with an added f projector. That projector was set by agreement with VASP, so a repeat in VASP isn't wholly independent. "}, "run_times": ["melt and quench of 2 cells with the learned potential PET-MAD, 64 runs (160 atoms): 2,707 to 10,926 s each on 4 vCPUs (AMD EPYC, Intel Xeon).", "r²SCAN relaxation in our DFT code, 126 runs (160 atoms): 123 to 1,698 s each on 16 vCPUs (AMD EPYC, Intel Xeon).", "HSE06 single point in our DFT code, 4 runs (160 atoms): 469 to 783 s each on 16 vCPUs (AMD EPYC, Intel Xeon)."]}